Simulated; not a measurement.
{"formula": "C6H5O3N", "space_group": "P2_1/m", "property": "band gap", "method": {"name": "HSE06, without phonons or spin–orbit coupling, but for the values that name the coupling", "program": "dft", "known_error": ""}, "notes": ["HSE06's band edges were sought on its k-mesh, at points where the ground state's bands lie at or near their edges, and where its own levels pointed to a narrower gap. So a place that symmetry doesn't fix is usually taken from those bands, and is only rough.", "Coordinates of k are in the reciprocal axes of the conventional cell."], "caution": "The crystal's structure or ground state is in some doubt; see the notes after the results.", "structure": {"cell": {"a": 6.756, "b": 5.844, "c": 7.761, "beta": 112.5}, "sites": [["C", "2e", 0.0231, 0.25, 0.3868], ["C", "2e", 0.0433, 0.25, 0.0873], ["C", "2e", 0.2445, 0.25, 0.47], ["C", "2e", 0.2636, 0.25, 0.1722], ["C", "2e", 0.355, 0.25, 0.6779], ["C", "2e", 0.9195, 0.25, 0.1945], ["H", "2e", 0.3682, 0.25, 0.0963], ["H", "2e", 0.606, 0.25, 0.6276], ["H", "2e", 0.7465, 0.25, 0.1293], ["H", "2e", 0.9355, 0.25, 0.4776], ["H", "2e", 0.9728, 0.25, 0.9367], ["O", "2e", 0.2519, 0.25, 0.7763], ["O", "2e", 0.5662, 0.25, 0.7449], ["O", "2e", 0.5727, 0.25, 0.433], ["N", "2e", 0.3613, 0.25, 0.3596]], "relaxed_in": "r²SCAN+rVV10", "starting_structure": "a measured one from the Crystallography Open Database"}, "values": {"band_gap_eV": 3.66, "gap_type": "indirect", "valence_top_at": "zone-boundary point k = (0.5, 0, 0)", "conduction_bottom_at": "Γ", "least_direct_gap_eV": 3.87, "least_direct_gap_at": "near k = (0.24, 0, −0.29)", "band_gap_with_spin_orbit_eV": 3.66}, "ground_state": {"method": "r²SCAN+rVV10", "program": "dft", "energy_above_hull_meV_per_atom": 335, "band_gap_eV": 2.83, "magnetic_order": "none"}, "notes_on_the_results": {"notes": ["Spin–orbit coupling doesn't change the gap in r²SCAN on this structure, and so is taken not to change HSE06's.", "The remaining notes are on the crystal's structure and ground state.", "Another structure of this formula, in space group P-1, made of separate C₆H₅O₃N molecules whose atoms are bonded differently, lies 160 meV per atom below the crystal."]}, "run_times": {"this_property": ["HSE06 single point with band energies (30 atoms, 36 k-points, bands at 7 k-points): 36 s on 16 vCPUs (Intel Xeon).", "r²SCAN single point (30 atoms, 36 k-points): 10 s on 4 vCPUs (Intel Xeon).", "r²SCAN single point (30 atoms, 144 k-points): 17 s on 16 vCPUs (Intel Xeon).", "r²SCAN single point with band energies, 2 runs (30 atoms, 36 k-points): 3 s (bands at 37 k-points) and 6 s (bands at 93 k-points) on 16 vCPUs (AMD EPYC).", "r²SCAN single point with band energies (30 atoms, 36 k-points, bands at 10 k-points): 11 s on 4 vCPUs (Intel Xeon).", "r²SCAN+SOC single point with band energies (30 atoms, 36 k-points, with a search for the band edges over many further k-points): 15 s on 16 vCPUs (Intel Xeon).", "Together these used 22 vCPU-minutes.", "Of these, the runs added for a study of the band edges with spin–orbit coupling (methods run: r²SCAN, r²SCAN+SOC) used 12 vCPU-minutes.", "A calculation may also rest on runs that weren't added for it."]}}